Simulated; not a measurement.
{"formula": "La10Bi8O27", "space_group": "P1", "property": "surface energy and band edges", "of": {"face": "(0 1 2)", "terminations": ["2 Bi (out of La2Bi4), with half a plane of O at 0.23 Å, 2 O at 0.80 Å, 2 La (out of La3Bi2) at 1.58 Å, 2 O at 1.77 Å, O at 2.66 Å, 2 O at 2.78 Å, 2 La (out of La2O2) at 3.05 Å, 2 Bi (out of La2Bi2) at 3.43 Å, 2 O at 3.63 Å, O at 4.25 Å, 2 O (out of 3 O) at 4.61 Å, La2Bi2 (out of La2Bi4) at 4.97 Å and 4 O at 5.28 Å beneath it as cut", "2 Bi (out of La2Bi4), with O at 0.21 Å, O (out of 3 O) at 0.31 Å, 2 O at 0.77 Å, 2 La (out of La2Bi2) at 1.51 Å, 2 O (out of La2O2) at 1.75 Å, 2 O at 2.70 Å, O at 2.88 Å, La at 3.03 Å, LaBi2 (out of La3Bi2) at 3.34 Å, O at 3.53 Å, O at 3.64 Å, half a plane of O at 4.57 Å, La2Bi2 (out of La2Bi4) at 4.98 Å and O at 5.21 Å beneath it as cut"]}, "method": {"name": "r²SCAN on a slab", "program": "dft"}, "notes": ["The cut isn't flat, but goes round some atoms.", "The cut breaks 7.3 La–O (2.46 to 2.54 Å) bonds per nm², for the two new faces together.", "The slab's two sides differ, so its energy and stress are their means, and any pair of numbers is in the order of the terminations.", "The slab is bare and stoichiometric. A learned potential (PET-OMat) chose its cut.", "The values leave out spin–orbit coupling.", "The remaining notes are on the crystal's structure and ground state.", "The gap in r²SCAN is typically 20 to 30% too narrow, by our tests.", "With spin–orbit coupling a gap in r²SCAN is usually too narrow, so it needn't be nearer the real one than the gap without."], "caution": "Some of these results are doubtful; see the notes after them.", "values": {"mean_surface_energy_J_per_m2": null, "ionisation_energy_eV": null, "electron_affinity_eV": null}, "structure": {"cell": {"a": 8.222, "b": 10.399, "c": 10.429, "alpha": 70.92, "beta": 78.59, "gamma": 78.57}, "sites": [["La", "1a", 0, 0, 0], ["La", "1a", 0.0014, 0.6818, 0.3094], ["La", "1a", 0.1707, 0.6763, 0.6381], ["La", "1a", 0.1753, 0.3406, 0.9488], ["La", "1a", 0.3389, 0.6752, 0.9698], ["La", "1a", 0.497, 0.7013, 0.3037], ["La", "1a", 0.5022, 0.0086, 0.9674], ["La", "1a", 0.6756, 0.6463, 0.6429], ["La", "1a", 0.6785, 0.3342, 0.9497], ["La", "1a", 0.8353, 0.6769, 0.9687], ["Bi", "1a", 0.0075, 0.3419, 0.6424], ["Bi", "1a", 0.1725, 0.0029, 0.3022], ["Bi", "1a", 0.3326, 0.3637, 0.2845], ["Bi", "1a", 0.3371, 0.9797, 0.6652], ["Bi", "1a", 0.4979, 0.3438, 0.6406], ["Bi", "1a", 0.6719, 0.0012, 0.3021], ["Bi", "1a", 0.8397, 0.3643, 0.2864], ["Bi", "1a", 0.8373, 0.9808, 0.6658], ["O", "1a", 0.0431, 0.7497, 0.075], ["O", "1a", 0.0712, 0.3894, 0.3207], ["O", "1a", 0.1142, 0.9199, 0.6191], ["O", "1a", 0.1307, 0.5862, 0.8797], ["O", "1a", 0.2032, 0.7845, 0.38], ["O", "1a", 0.2105, 0.0909, 0.081], ["O", "1a", 0.2249, 0.3947, 0.698], ["O", "1a", 0.2651, 0.9378, 0.8766], ["O", "1a", 0.3168, 0.5698, 0.2473], ["O", "1a", 0.3748, 0.3883, 0.0794], ["O", "1a", 0.41, 0.7677, 0.7074], ["O", "1a", 0.4487, 0.9499, 0.2537], ["O", "1a", 0.4641, 0.5655, 0.5521], ["O", "1a", 0.4678, 0.2662, 0.8583], ["O", "1a", 0.5419, 0.7694, 0.0549], ["O", "1a", 0.5602, 0.0284, 0.7241], ["O", "1a", 0.6341, 0.57, 0.893], ["O", "1a", 0.6997, 0.0894, 0.085], ["O", "1a", 0.7083, 0.7828, 0.3913], ["O", "1a", 0.7279, 0.3929, 0.6945], ["O", "1a", 0.7726, 0.5709, 0.2477], ["O", "1a", 0.8247, 0.9386, 0.8773], ["O", "1a", 0.8486, 0.7691, 0.7063], ["O", "1a", 0.8874, 0.385, 0.0819], ["O", "1a", 0.9471, 0.9462, 0.2503], ["O", "1a", 0.9696, 0.2532, 0.8624], ["O", "1a", 0.9745, 0.5599, 0.5581]], "relaxed_in": "r²SCAN", "starting_structure": "a calculated one from the Materials Project", "slab": {"atoms": 180, "thickness_A": 20.0, "surface_cell": {"a": 8.22, "b": 19.99, "gamma": 84.1}}}, "ground_state": {"method": "r²SCAN", "program": "dft", "energy_above_hull_meV_per_atom": 3, "magnetic_order": "none"}, "notes_on_the_results": {"notes": ["As cut, the slab has an electric field inside, from a polar cut or from charge that passes between its sides, and it wasn't relaxed. Another termination of this face needn't have one. Such a field tilts a slab's levels, and makes its energy depend on its thickness. So its figures are unreliable, and none is given as a value.", "The remaining notes are on the crystal's structure and ground state.", "The ground state's band edges weren't searched for again with spin–orbit coupling, so its gap with that may be too wide."], "on_the_method": {"known_error": "None applies, since it gives no value."}}, "run_times": {"this_property": ["The learned potential PET-OMat, first guess at the structure, which DFT may not use (45 atoms): 14 s on 4 vCPUs (AMD EPYC).", "The learned potential PET-OMat, screening and relaxations of candidate slabs, 7 runs: from 13 s (at most 128 atoms) to 6.7 min (at most 200 atoms, 2 faces) on 16 vCPUs, summing to 26 min.", "r²SCAN single point, 13 runs: from 19 s (45 atoms, 18 k-points) to 5.6 min (180 atoms, 6 k-points, cell with vacuum) on 16 vCPUs (AMD EPYC), summing to 32 min.", "r²SCAN single point, 3 runs (135 atoms, cell with vacuum): from 6.3 min (28 k-points) to 8.9 min (42 k-points) on 32 vCPUs (AMD EPYC), summing to 23 min.", "r²SCAN single point with band energies, 2 runs (45 atoms, bands at 1 k-point): 16 s (8 k-points) and 17 s (12 k-points) on 16 vCPUs (AMD EPYC).", "HSE06 single point with band energies (45 atoms, 12 k-points, bands at 2 k-points): 59 s on 32 vCPUs (AMD EPYC).", "Together these used 28 vCPU-hours.", "These runs were for 5 cuts of its faces together."]}}